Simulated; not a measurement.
{"formula": "NiRh6Pd", "space_group": "C2/m", "property": "plasma frequency and Fermi velocity", "method": {"name": "r²SCAN", "program": "The DFT code and BoltzTraP2 26.3.1", "known_error": "In our tests on 28 metals, its plasma frequencies missed the measured ones by 13% in the median and were mostly too high, most of all in the magnets Fe and FeSn, at 1.7 and 2.6 times the measured."}, "notes": ["BoltzTraP2 interpolated the bands from 12751 irreducible k-points. The sums over the Fermi surface are at 300 K, without spin–orbit coupling. The plasma frequency is Drude's, unscreened. All electrons are taken to have one mean free path λ, which isn't calculated. Correlations that make electrons heavier are left out.", "These are the figures of the magnetic order that is given, and can change much with that order.", "The remaining notes are on the crystal's structure and ground state.", "r²SCAN can give a metal moments that are too large, or that the real one lacks, and can choose the wrong order."], "values": {"plasma_frequency_eV": 5.4, "rms_fermi_velocity_1e5_m_per_s": 3.61, "resistivity_times_mean_free_path_1e-16_ohm_m2": 6.7, "lowest_plasma_frequency_eV": 5.02, "highest_plasma_frequency_eV": 5.59, "resistivity_times_mean_free_path_along_best_axis_1e-16_ohm_m2": 6.4, "resistivity_times_mean_free_path_along_worst_axis_1e-16_ohm_m2": 7.36, "spin_polarisation_of_current_percent": -34}, "structure": {"cell": {"a": 8.472, "b": 3.78, "c": 7.573, "beta": 116.55}, "sites": [["Ni", "2a", 0, 0, 0], ["Rh", "4i", 0.2469, 0, 0.3684], ["Rh", "4i", 0.2519, 0, 0.8799], ["Rh", "4i", 0.4988, 0, 0.7574], ["Pd", "2c", 0, 0, 0.5]], "relaxed_in": "r²SCAN", "starting_structure": "a calculated one from the Alexandria database"}, "ground_state": {"method": "r²SCAN", "program": "dft", "energy_above_hull_meV_per_atom": 54, "magnetic_order": "ferromagnetic"}, "notes_on_the_results": {"notes": ["The plasma frequency is 5.59 eV along b, 5.58 along c and 5.02 normal to the bc plane, with a root mean square of 5.40.", "The resistivity times λ is 6.40 × 10⁻¹⁶ Ω m² along b, 6.43 along c and 7.36 normal to the bc plane, with a harmonic mean of 6.70.", "The mean plasma frequency is 3.10 eV for the majority spin and 4.42 eV for the minority spin, which add in squares. In these sums the two spins have 0.48 and 0.68 states per eV and atom, with root-mean-square velocities of 3.22 and 3.86 × 10⁵ m/s. With one relaxation time, the current's spin polarisation is 34%, in favour of the minority spin."]}, "run_times": {"this_property": ["r²SCAN single point with band energies, 45 runs (8 atoms, 960 k-points, spin-polarised): from 20 s (bands at 493 k-points) to 92 s (bands at 491 k-points) on 16 vCPUs, summing to 27 min.", "BoltzTraP2, band interpolation and Boltzmann transport, 3 runs (8 atoms): from 6 s (19 bands, 202 irreducible k-points) to 16 s (19 bands, 1,440 irreducible k-points) on 4 vCPUs (AMD EPYC), summing to 31 s.", "BoltzTraP2, band interpolation and Boltzmann transport, 2 runs (8 atoms, 20 bands): 54 s (4,437 irreducible k-points) and 14 min (12,751 irreducible k-points) on 32 vCPUs (AMD EPYC).", "Together these used 15 vCPU-hours."]}}